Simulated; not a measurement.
{"formula": "Mg3Al4Ge2", "space_group": "P-62m", "property": "relaxed structure and formation energy", "method": {"name": "r²SCAN", "program": "dft", "known_error": "On alloys and other crystals with few anions or none in our tests, it missed measured formation enthalpies by 0.05 eV per atom and volumes by 1.5% on average. Its competing phases and elements may have used any of our builds. Put on one zero, their energies agreed within 0.13 meV per atom in nine of ten, but about one magnetic run in fifty ended in another state."}, "notes": ["A learned potential took the relaxation's first steps, and DFT finished it. No distortion of lower symmetry was looked for, except any that an order of spins or orbitals brings, so the crystal may be unstable against one.", "The hull is built from a list of measured and predicted phases of these elements, in the same method. Most of those were relaxed by a learned potential and then loosely by DFT, which in a few left the potential's cell as it was.", "The states at the Fermi level are averaged over about 0.1 eV.", "A label such as Al1 counts that element's sites, in the structure's order.", "The formation energy is relative to hcp Mg, fcc Al and diamond Ge.", "Our list of phases has no other structure of this formula, so none was compared."], "structure": {"cell": {"a": 6.754, "c": 4.208}, "sites": [["Mg", "3f", 0.421, 0, 0], ["Al", "1a", 0, 0, 0], ["Al", "3g", 0.7529, 0, 0.5], ["Ge", "2d", "1/3", "2/3", 0.5]], "relaxed_in": "r²SCAN", "before_relaxation": {"source": "a calculated one from the Alexandria database", "space_group": "P-62m", "cell": {"a": 6.788, "c": 4.287}, "sites": [["Mg", "3f", 0.4229, 0, 0], ["Al", "1a", 0, 0, 0], ["Al", "3g", 0.7552, 0, 0.5], ["Ge", "2d", "1/3", "2/3", 0.5]]}}, "values": {"formation_energy_eV_per_atom": -0.074, "energy_above_hull_meV_per_atom": 106, "cohesive_energy_eV_per_atom": 3.1, "band_gap_eV": 0.0, "states_at_fermi_level_per_eV_per_atom": 0.33, "unenhanced_sommerfeld_coefficient_mJ_per_K2_per_mol_of_atoms": 0.79, "density_g_per_cm3": 3.26, "volume_Å3_per_atom": 18.47, "magnetic_order": "none", "dimensions_of_bonding": 3, "is_polar": false, "nearest_neighbours_Å": {"Al–Ge": 2.59, "Al–Al": 2.69, "Mg–Al": 2.84}, "neighbours": {"Mg": "7 Al (1 at 2.84, 2 at 3.07 and 4 at 3.25 Å), 4 Ge at 2.92 Å and 4 Mg at 3.50 Å", "Al1": "6 Al at 2.69 Å and 3 Mg at 2.84 Å", "Al2": "2 Ge at 2.59 Å, 4 Al (2 at 2.69 and 2 at 2.89 Å) and 6 Mg (2 at 3.07 and 4 at 3.25 Å)", "Ge": "3 Al at 2.59 Å and 6 Mg at 2.92 Å"}, "shortest_distances_of_other_pairs_Å": {"Ge–Ge": 3.9}, "lowest_mixture_of_other_formulas": [{"formula": "Mg2Ge", "space_group": "Fm-3m", "share_of_atoms": 0.444, "formation_energy_eV_per_atom": -0.351, "structure_is_from": "the Materials Project"}, {"formula": "Al", "share_of_atoms": 0.37}, {"formula": "MgAl2Ge2", "space_group": "P-3m1", "share_of_atoms": 0.185, "formation_energy_eV_per_atom": -0.13, "structure_is_from": "the Materials Project"}], "energy_above_that_mixture_meV_per_atom": 106}, "notes_on_the_results": {"notes": ["No moments survive from a start with parallel spins."]}, "run_times": {"relaxation_and_ground_state": ["The learned potential PET-MAD, first guess at the structure, which DFT may not use (9 atoms): 14 s on 4 vCPUs (AMD EPYC).", "r²SCAN single point, 4 runs (9 atoms): from 4 s (243 k-points, light settings) to 10 s (96 k-points, spin-polarised) on 4 vCPUs (AMD EPYC), summing to 29 s.", "r²SCAN relaxation (9 atoms, 324 k-points, 5 steps): 10 s on 4 vCPUs (AMD EPYC).", "r²SCAN single point with band energies (9 atoms, 360 k-points, bands at 134 k-points): 7 s on 16 vCPUs (AMD EPYC).", "Together these used 5.4 vCPU-minutes."]}}